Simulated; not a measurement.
{"formula": "KV2O4(IO3)3", "space_group": "Ima2", "property": "the paramagnet's gap, local moments and mass enhancement, from its d electrons' repulsion", "method": {"name": "DFT+DMFT, starting from the crystal as relaxed in r²SCAN", "program": "w2dynamics 1.1.5; Quantum ESPRESSO 7.5; TRIQS 4.0.2", "settings": {"double_counting": "following", "kelvin": 600, "anion_u": true}, "run_in": "r²SCAN+DMFT at 600 K", "by_quantity": ["band gap: r²SCAN+DMFT at 600 K, paramagnetic"], "in_general": "Dynamical mean-field theory solves open d shells' density–density repulsion by quantum Monte Carlo, without magnetic order, spin–orbit coupling or correlations between atoms. It starts from DFT, with a fixed U lowering anions' p levels. U is from linear response (±0.5 eV), and J 70% of the atom's. Gaps are mostly within 1 eV of measurement (Fe₂O₃'s is nearly doubled), γ within about threefold. Some Mott insulators stay metallic. Its bands are r²SCAN's, or PBEsol's if that loop fails, lets a d count run away or loses a high spin. In our tests its gaps on r²SCAN's and PBEsol's bands differed by up to about 0.8 eV, either way. On r²SCAN's its γ was lower in 9 of 10 metals, typically by 15%, and so further below measurement in 8. On r²SCAN's bands over a third of the high-spin oxides of Mn, Fe and Co didn't settle, and so got no values. On PBEsol's, the fluoride MnF₂'s gap is 2 to 4 eV too narrow. Quantum ESPRESSO gives the bands and U. TRIQS gives the orbitals and lattice sums, and w2dynamics the Monte Carlo, which TRIQS repeats. Our own scripts run the loop, fit the self-energy, and derive gaps, masses and γ.", "caveats": ["A broad band may give none, though it holds many states. The gap is found from a self-energy that is continued from imaginary frequencies, so gaps that differ by under about 0.4 eV may differ only by noise.", "Hund's coupling, the double counting and the use of a U on anions were chosen here to suit measured gaps, masses and heat capacities, perhaps including this crystal's."]}, "structure": {"cell": {"a": 13.806, "b": 10.267, "c": 8.093}, "sites": [["K", "4b", 0.25, 0.1064, 0.0047], ["V", "8c", 0.129, 0.017, 0.4594], ["I", "4b", 0.25, 0.7199, 0.2141], ["I", "8c", 0.0113, 0.2457, 0.2268], ["O", "4a", 0, 0, 0.5043], ["O", "4b", 0.25, 0.5191, 0.8795], ["O", "4b", 0.25, 0.6525, 0.4179], ["O", "8c", 0.0408, 0.1581, 0.9037], ["O", "8c", 0.1005, 0.11, 0.2551], ["O", "8c", 0.0973, 0.6597, 0.7982], ["O", "8c", 0.1496, 0.6175, 0.1309], ["O", "8c", 0.1531, 0.141, 0.5743]], "relaxed_in": "r²SCAN", "starting_structure": "a measured one from the Crystallography Open Database"}, "values": {"paramagnet's_state_by_DMFT_(insulator_semimetal_bad_metal_damped_metal_or_Fermi_liquid)": "insulator", "paramagnet's_gap_by_DMFT_in_eV": 2.0, "magnetic_ions'_share_of_the_states_at_the_poorer_edge_of_the_gap_by_DMFT_taken_as_0_if_there_is_no_gap_or_a_wide_band_sets_it_in_%": 0, "mass_enhancement_by_DMFT": null, "electronic_heat_capacity_coefficient_γ_by_DMFT_per_formula_unit_in_mJ/(mol_K²)": null, "paramagnet's_largest_lasting_local_moment_along_one_axis_by_DMFT_in_μB": 0.1, "largest_instantaneous_local_moment_along_one_axis_by_DMFT_in_μB": 1.44}, "notes_on_the_results": {"notes": ["DFT+DMFT of the paramagnet at 600 K, by w2dynamics and TRIQS on Quantum ESPRESSO's r²SCAN bands without spin (with a GGA's pseudopotentials). A fixed U, from linear response in other compounds, acts on the p shells: 3 eV on I and 8 eV on O. The d shells have U from linear response in PBEsol and J at 70% of the free atom's: 5.6 and 0.64 eV for V.", "The paramagnet is an insulator, with a gap of 2.0 eV, where the bands have a gap of 1.8 eV. In their nearest 0.5 eV, the main bodies of states are 3% V d on the filled side and 85% V d on the empty one.", "V's d shell holds 2.48 electrons with its share of the bonds (2.70 in the bands), and that number fluctuates by ±1.00. Electrons in each orbital: 0.35; 0.49; 0.52; 0.54; 0.58.", "V's moment is 1.44 μB at any instant, as a root mean square along one axis, and 0.06 μB of that lasts rather than being screened. Its d states peak at about −5.2, +2.0, +3.5 and +4.5 eV from the middle of the gap. Peaks that lie over 1 eV away are rough, and may merge. A broad band may give none, though it holds many states. The gap is found from a self-energy that is continued from imaginary frequencies, so gaps that differ by under about 0.4 eV may differ only by noise."]}, "run_times": {"this_calculation": ["Quantum ESPRESSO, DFPT@PBEsol linear-response Hubbard U with its ground state (38 atoms, 1 perturbed atom, coarse k- and q-meshes): 23 min on 16 vCPUs (Intel Xeon)."]}}